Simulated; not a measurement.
{"formula": "BaPdThTe3", "space_group": "Cmcm", "property": "electric field gradients and quadrupole couplings", "method": {"name": "r²SCAN+rVV10", "program": "dft", "known_error": "In our tests on 74 crystals, 83 quadrupole couplings of various elements lay typically 10% from the measured ones, and within 25% four times in five, though small ones can be far off."}, "notes": ["The gradients are for atoms at rest. Vzz is the tensor's principal value of largest size. A coupling is the size of eQVzz/h, for the isotope's tabulated quadrupole moment Q (Stone, IAEA, INDC(NDS)-0833, 2021). A site's number counts its element's sites in the structure's order.", "Spin–orbit coupling is left out, which can move the gradients at and beside Th and Te. In our tests it moved some heavy elements' by next to nothing, and Bi's in Bi₂Se₃ by over half.", "We haven't compared a gradient at Th with measurement, so the known error doesn't cover it.", "The remaining notes are on the crystal's structure and ground state.", "Without spin–orbit coupling, a narrow gap in r²SCAN+rVV10 of a compound of Sb, Te, Hg or Tl can be too wide as well as too narrow."], "caution": "Some of these results are doubtful; see the notes after them.", "values": {"sites": {"Ba": {"Vzz_1e21_V_per_m2": 2.53, "asymmetry": 0.55, "Vzz_axis": "along c", "isotope": "137Ba", "quadrupole_coupling_size_MHz": 14.4, "highest_NQR_line_MHz": 7.57}, "Pd": {"Vzz_1e21_V_per_m2": null}, "Th": {"Vzz_1e21_V_per_m2": -8.42, "asymmetry": 0.99, "isotope": "229Th", "quadrupole_coupling_size_MHz": 633, "highest_NQR_line_MHz": 168}, "Te1": {"Vzz_1e21_V_per_m2": -12.9, "asymmetry": 0.58}, "Te2": {"Vzz_1e21_V_per_m2": 13.6, "asymmetry": 0.13}}}, "structure": {"cell": {"a": 4.459, "b": 15.043, "c": 11.371}, "sites": [["Ba", "4c", 0, 0.2501, 0.25], ["Pd", "4c", 0, 0.5302, 0.25], ["Th", "4a", 0, 0, 0], ["Te", "4c", 0, 0.9228, 0.25], ["Te", "8f", 0, 0.3584, 0.5591]], "relaxed_in": "r²SCAN+rVV10", "starting_structure": "a calculated one from the Alexandria database"}, "ground_state": {"method": "r²SCAN+rVV10", "program": "dft", "energy_above_hull_meV_per_atom": 0, "magnetic_order": "none"}, "notes_on_the_results": {"notes": ["In 10²¹ V/m², Vzz comes out as +0.83 (asymmetry 0.73) at Pd. That isn't given as a value, since it's what is left of large parts that cancel, on which our codes have disagreed.", "Where the asymmetry is near 1, Vzz's sign and axis say little."]}, "run_times": {"this_property": ["r²SCAN+rVV10 single point with electric field gradients (12 atoms, 120 k-points): 52 s on 4 vCPUs (Intel Xeon)."]}}